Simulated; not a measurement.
{"subject": "A step of wet etching: the Zr–O bond of Zr(OSiH₃)₂(OH)–OSiH₃, attacked in water by H₃PO₄, with 3 further water molecules", "context": "The cluster is a free molecule that stands for one site of a silicate of Zr, with no lattice to hold it. A metal starts with at most four neighbours here, fewer than it has in many solids, and so may react far more easily than its film. Its levels include its uptake of water, which is taken to be fast, so they aren't like for like with a nonmetal's. It can take up only the case's own few waters, which it shares with any second metal, so it may still have too few. The etchant is met in hot phosphoric acid. Clusters and etchants are crossed systematically, so this needn't be a workable etch, and one step's rate isn't a film's etch rate.", "cluster_smiles": "[OH][Zr:1]([O][SiH3])([O][SiH3])[O:2][SiH3]", "etchant_smiles": "[OH:3]P(O)(O)=O", "numbered_atoms": "1 is the centre, 2 leaves it, and 3 or an atom like it attacks. Protons on N, O, S and halogens are free to move, so the names are of the starting forms.", "total_charge": 0, "method": {"search": "A learned potential (OrbMol-v2), with a correction for the solvent that we fitted to DFT, searched at random for the complexes, intermediates and saddles, with protons passing directly or by way of the other molecules. It kept only paths on which the named etchant breaks the named bond, though a water may bind the centre too, and which leave the cluster's other bonds whole. So an attack by another of the molecules, on another bond or on a capping group may be faster. It also left out structures with a further bridge to a metal, which can be much lower. Most of that search ran on a quicker network that we taught to copy the potential, which then refined the lowest. A second search tried more of the waters on each metal, and other ways of sharing them and their protons, at the minima and saddles of the likelier paths, and a third did so again at those that then seemed to decide the barrier. DFT converged those that seemed clearly lower, and ωB97M-V chose among them. B3LYP-D4 binds each of a metal's ligands about 10 kJ/mol more weakly than ωB97M-V. That, and its liking for H₃O⁺, were then allowed for in choosing those forms, the paths and the side wells. All structures are closed shells, so no path by way of radicals, or of the solid's own electrons and holes, was searched.", "structures_and_vibrations": "B3LYP-D4 in PySCF, in a C-PCM continuum of water with SMD's radii (but at least 2 Å for metals), then converged the lowest candidates, followed each saddle downhill to both its ends by relaxations in short steps, and gave the vibrations, by differences of its forces. Its basis is def2-SVP on H to F, and def2-TZVP on heavier atoms without the main groups' f functions, with diffuse functions on N, chalcogens and halogens. Every structure, vibration and energy here is from DFT or beyond. ", "energies": "Final energies are single points by PySCF, in the def2-TZVPD basis with density fitting, in SMD's continuum of water at 25 °C, with SMD18's radii for Br and I and at least 2 Å for each metal. Elements past Kr have def2's scalar-relativistic core potentials, and there is no other relativity, no spin–orbit coupling and no counterpoise correction. The second continuum is C-PCM, with 1.2 times the van der Waals radii (1.32 Å for H, and at least 2.4 Å for metals) and no surface tensions. The values in a vacuum are on the same structures. There most ions with two or more negative charges don't bind their last electrons, which only the basis holds in. CCSD(T) is a composite estimate of its basis limit in a vacuum, with ωB97M-V's solvation energy added: Hartree–Fock in quadruple zeta, MP2's correlation extrapolated from triple and quadruple zeta (both by PySCF), and Psi4's DLPNO-CCSD(T) less its local MP2 in triple zeta, with its normal cut-offs, but for a tight one on pairs and looser ones on triples. The bases are jun-cc-pV(n+d)Z for H, B to F and Al to Cl, cc-pwCVnZ for the d block, and aug-cc-pwCVnZ less its highest diffuse shell for the heavier p block, with core potentials from Cu on. The d block's outer cores and the heavier p block's d shells are correlated, and other cores are frozen. On 14 small reactions of ours, the local approximation was 0.014 eV (0.6% of their mean size) from canonical CCSD(T) on average, and at most 0.04 eV (3%), and bound every complex a little too weakly.", "charges_and_bond_orders": "Charges, Wiberg's bond orders (both in intrinsic atomic orbitals) and frontier levels are ωB97M-V's in SMD. Atoms are numbered by their lines in that point's own structure, and angles are in degrees.", "free_energies": "A free energy adds to each method's energy the zero-point and thermal terms of a rigid rotor and harmonic oscillator, with Grimme's free-rotor entropy for soft modes, at 1 mol/L. Each state is the lowest arrangement that was found for it, with no symmetry number or entropy of conformers, so values are for one bond. Changes of conformer and of hydrogen bonds, the moves of protons away from an intermediate's centre or within the reactants' and products' complexes, and a metal's uptake of water are all taken to be fast.", "barriers_and_rates": "The barrier is the largest rise in free energy along the path, from the separate reactants, their complex, or any intermediate that is reached before that rise's top. B3LYP-D4, with estimated thermal terms, judges which minima off the path are so reached. But where such a minimum seemed deep enough to raise the barrier, and its way in lay within about 30 kJ/mol of that top, ωB97M-V at 25 °C settles it for all methods. Every method's barrier is along the path that is lowest by ωB97M-V, which needn't be its own lowest. Rates are Eyring's, with no tunnelling or recrossing. The continuum is that of pure water at 25 °C at every temperature, which is a rough stand-in for a hot or concentrated bath, and its own entropy is counted in the energy. Bringing molecules together costs a gas's entropy here, so a barrier from the separate reactants probably grows too fast with temperature, by roughly 15 kJ/mol in 100 K, and these rates give no reliable activation energy."}, "known_errors": "These calculations missed their check against measurements, in every method. On 31 measured rates of molecules in water, ωB97M-V's barriers are 13 kJ/mol (17%) off on average, which is over a hundredfold in rate. It orders 49 of 53 clearly different pairs of molecules' rates rightly, but its differences are about as far off as the measured ones are large. Against 19 etch rates of Si, Ge and their compounds, each taken as one site's barrier, it's 27 kJ/mol (30%) off, and orders only 16 of 21 clear pairs rightly, so it doesn't predict selectivities. Its 22 activation energies are 30 kJ/mol (51%) too low on average. No molecule tested an oxidation, fluoride's attack on Si, or any bond of Si or Ge but Si–O, and nothing tested HfO₂, ZrO₂, a low-k film or any III–V compound but AlN. For metals, ωB97M-V's barriers are 15 kJ/mol (29%) too low on average for eight exchanges on dissolved Al and Ga. Against nine etch rates of metals' oxides they are 44 (54%) too low, and order only 8 of 14 clear pairs rightly. In our own tests, three new searches in place of the one, with an earlier and less thorough way of following them up, moved 102 barriers by 4 kJ/mol (6%) on average, 13 of them by over 10, and by at most 26. Converging and vibrating the structures again in a triple-zeta basis on every atom moved 21 smaller cases' barriers by 1.2 kJ/mol (1.4%) on average, and by at most 4. The forces leave out the grid's response. Adding it, on a finer grid, moved 34 structures' free energies by 0.3 kJ/mol on average (0.4% of a typical barrier), and by at most 3.", "separate_reactants": {"about": "The zero of every level is the cluster alone at 1 mol/L, and the etchant together with its waters at 1 mol/L, each in the continuum. Its metal has taken up no more water there, so the other levels include any that it then binds.", "cluster": {"centre": "Zr2", "centre's_charge": 1.85, "centre's_neighbours": [{"atoms": "Zr2–O7", "group": "O(Si), which leaves", "length_ang": 1.971, "bond_order": 0.85, "charge": -0.94, "hydrogen_bonds_accepted": 0}, {"atoms": "Zr2–O1", "group": "OH", "length_ang": 1.984, "bond_order": 0.89, "charge": -0.85, "hydrogen_bonds_accepted": 0, "angle_from_the_leaving_atom": 111}, {"atoms": "Zr2–O3", "group": "O(Si)", "length_ang": 1.972, "bond_order": 0.85, "charge": -0.94, "hydrogen_bonds_accepted": 0, "angle_from_the_leaving_atom": 108}, {"atoms": "Zr2–O5", "group": "O(Si)", "length_ang": 1.974, "bond_order": 0.86, "charge": -0.93, "hydrogen_bonds_accepted": 0, "angle_from_the_leaving_atom": 110}], "highest_filled_eV": -10.666, "lowest_empty_eV": 0.577, "imaginary_modes_counted_as_real_per_cm": ["10i"]}, "etchant_with_its_waters": {"molecules": "H₃PO₄ + 3 H₂O", "highest_filled_eV": -11.023, "imaginary_modes_counted_as_real_per_cm": ["14i"]}}, "mechanism": "binding first: the metal takes a new group, beside its waters or in place of one, and the bond breaks afterwards", "lowest_path_found": [{"point": "the reactants' complex", "molecules": "Si₃ZrH₁₅O₆⁺ + H₂PO₄⁻ + H₂O", "free_energy_at_25_C_kJ_per_mol": {"ωB97M-V": -50.8, "PBE0-D3(BJ)": -41.4, "r²SCAN-D4": -51.8, "LC-ωPBE-D3(BJ)": -48.7, "ωB97M-V in C-PCM": -60.3}, "energy_without_thermal_terms_by_ωB97M-V_kJ_per_mol": -139.1, "centre": "Zr2", "centre's_charge": 1.74, "centre's_neighbours": [{"atoms": "Zr2–O7", "group": "O(Si), which leaves", "length_ang": 1.986, "bond_order": 0.85, "charge": -0.92, "hydrogen_bonds_accepted": 0}, {"atoms": "Zr2–O1", "group": "OH₂", "length_ang": 2.271, "bond_order": 0.34, "charge": -0.72, "hydrogen_bonds_accepted": 0, "angle_from_the_leaving_atom": 87}, {"atoms": "Zr2–O3", "group": "O(Si)", "length_ang": 1.988, "bond_order": 0.84, "charge": -0.92, "hydrogen_bonds_accepted": 0, "angle_from_the_leaving_atom": 101}, {"atoms": "Zr2–O5", "group": "O(Si)", "length_ang": 1.99, "bond_order": 0.84, "charge": -0.92, "hydrogen_bonds_accepted": 0, "angle_from_the_leaving_atom": 101}, {"atoms": "Zr2–O15", "group": "OH₂", "length_ang": 2.268, "bond_order": 0.34, "charge": -0.72, "hydrogen_bonds_accepted": 0, "angle_from_the_leaving_atom": 90}, {"atoms": "Zr2–O16", "group": "OH₂", "length_ang": 2.305, "bond_order": 0.32, "charge": -0.72, "hydrogen_bonds_accepted": 0, "angle_from_the_leaving_atom": 164}], "imaginary_modes_counted_as_real_per_cm": ["19i"]}, {"point": "saddle 1", "what": "Between the two ends of its descents, Zr2–O13 forms.", "unstable_mode_per_cm": "110i", "that_mode_mostly_changes": ["Zr2–O13"], "free_energy_at_25_C_kJ_per_mol": {"ωB97M-V": -15.0, "PBE0-D3(BJ)": -0.4, "r²SCAN-D4": -12.8, "LC-ωPBE-D3(BJ)": -12.7, "ωB97M-V in C-PCM": -25.0}, "energy_without_thermal_terms_by_ωB97M-V_kJ_per_mol": -107.5, "centre": "Zr2", "centre's_charge": 1.75, "centre's_neighbours": [{"atoms": "Zr2–O7", "group": "O(Si), which leaves", "length_ang": 1.976, "bond_order": 0.87, "charge": -0.91, "hydrogen_bonds_accepted": 0}, {"atoms": "Zr2–O1", "group": "OH₂", "length_ang": 2.316, "bond_order": 0.32, "charge": -0.69, "hydrogen_bonds_accepted": 0, "angle_from_the_leaving_atom": 101}, {"atoms": "Zr2–O3", "group": "O(Si)", "length_ang": 2.056, "bond_order": 0.67, "charge": -0.94, "hydrogen_bonds_accepted": 1, "angle_from_the_leaving_atom": 96}, {"atoms": "Zr2–O5", "group": "O(Si)", "length_ang": 1.979, "bond_order": 0.87, "charge": -0.9, "hydrogen_bonds_accepted": 0, "angle_from_the_leaving_atom": 99}, {"atoms": "Zr2–O13", "group": "O(P)", "length_ang": 2.873, "bond_order": 0.12, "charge": -1.04, "hydrogen_bonds_accepted": 1, "angle_from_the_leaving_atom": 75}, {"atoms": "Zr2–O15", "group": "OH₂", "length_ang": 2.261, "bond_order": 0.35, "charge": -0.71, "hydrogen_bonds_accepted": 0, "angle_from_the_leaving_atom": 161}, {"atoms": "Zr2–O16", "group": "OH₂", "length_ang": 2.324, "bond_order": 0.32, "charge": -0.72, "hydrogen_bonds_accepted": 0, "angle_from_the_leaving_atom": 85}]}, {"point": "intermediate 1", "what": "an intermediate with the bond whole, and a new group other than water on the metal", "molecules": "Si₃ZrH₁₅PO₉ + 2 H₂O", "free_energy_at_25_C_kJ_per_mol": {"ωB97M-V": -72.0, "PBE0-D3(BJ)": -62.7, "r²SCAN-D4": -69.0, "LC-ωPBE-D3(BJ)": -72.5, "ωB97M-V in C-PCM": -91.8}, "energy_without_thermal_terms_by_ωB97M-V_kJ_per_mol": -161.8, "centre": "Zr2", "centre's_charge": 1.73, "centre's_neighbours": [{"atoms": "Zr2–O7", "group": "O(Si), which leaves", "length_ang": 2.062, "bond_order": 0.66, "charge": -0.94, "hydrogen_bonds_accepted": 1}, {"atoms": "Zr2–O1", "group": "OH₂", "length_ang": 2.26, "bond_order": 0.36, "charge": -0.71, "hydrogen_bonds_accepted": 0, "angle_from_the_leaving_atom": 169}, {"atoms": "Zr2–O3", "group": "O(Si)", "length_ang": 1.992, "bond_order": 0.83, "charge": -0.92, "hydrogen_bonds_accepted": 0, "angle_from_the_leaving_atom": 93}, {"atoms": "Zr2–O5", "group": "O(Si)", "length_ang": 1.992, "bond_order": 0.83, "charge": -0.92, "hydrogen_bonds_accepted": 0, "angle_from_the_leaving_atom": 99}, {"atoms": "Zr2–O11", "group": "O(P)", "length_ang": 2.14, "bond_order": 0.49, "charge": -0.97, "hydrogen_bonds_accepted": 0, "angle_from_the_leaving_atom": 86}, {"atoms": "Zr2–O16", "group": "OH₂", "length_ang": 2.267, "bond_order": 0.35, "charge": -0.71, "hydrogen_bonds_accepted": 0, "angle_from_the_leaving_atom": 91}]}, {"point": "saddle 2", "what": "Between the two ends of its descents, H28 moves from O11 to O7.", "unstable_mode_per_cm": "752i", "that_mode_mostly_changes": ["O7–H28", "O11–H28"], "free_energy_at_25_C_kJ_per_mol": {"ωB97M-V": -49.2, "PBE0-D3(BJ)": -42.1, "r²SCAN-D4": -55.8, "LC-ωPBE-D3(BJ)": -50.9, "ωB97M-V in C-PCM": -65.8}, "energy_without_thermal_terms_by_ωB97M-V_kJ_per_mol": -127.8, "note": "By ωB97M-V, with the thermal terms, it lies under a neighbouring minimum, and so is no barrier from that side.", "centre": "Zr2", "centre's_charge": 1.76, "centre's_neighbours": [{"atoms": "Zr2–O7", "group": "O(Si), which leaves", "length_ang": 2.246, "bond_order": 0.4, "charge": -0.93, "hydrogen_bonds_accepted": 1}, {"atoms": "Zr2–O1", "group": "OH₂", "length_ang": 2.203, "bond_order": 0.44, "charge": -0.7, "hydrogen_bonds_accepted": 0, "angle_from_the_leaving_atom": 93}, {"atoms": "Zr2–O3", "group": "O(Si)", "length_ang": 1.987, "bond_order": 0.88, "charge": -0.91, "hydrogen_bonds_accepted": 0, "angle_from_the_leaving_atom": 166}, {"atoms": "Zr2–O5", "group": "O(Si)", "length_ang": 1.995, "bond_order": 0.84, "charge": -0.92, "hydrogen_bonds_accepted": 0, "angle_from_the_leaving_atom": 87}, {"atoms": "Zr2–O13", "group": "O(P)", "length_ang": 2.146, "bond_order": 0.54, "charge": -0.97, "hydrogen_bonds_accepted": 0, "angle_from_the_leaving_atom": 80}, {"atoms": "Zr2–O14", "group": "OH₂", "length_ang": 2.243, "bond_order": 0.4, "charge": -0.7, "hydrogen_bonds_accepted": 0, "angle_from_the_leaving_atom": 80}], "other_changing_bonds": [{"atoms": "O7–H28", "length_ang": 1.238, "bond_order": 0.38}, {"atoms": "O11–H28", "length_ang": 1.187, "bond_order": 0.44}]}, {"point": "intermediate 2", "what": "an intermediate with the bond whole, and a new group other than water on the metal", "molecules": "Si₃ZrH₁₅PO₉ + 2 H₂O", "free_energy_at_25_C_kJ_per_mol": {"ωB97M-V": -44.6, "PBE0-D3(BJ)": -37.5, "r²SCAN-D4": -47.5, "LC-ωPBE-D3(BJ)": -47.3, "ωB97M-V in C-PCM": -57.0}, "energy_without_thermal_terms_by_ωB97M-V_kJ_per_mol": -133.9, "note": "It's the same molecule as intermediate 4, but for its conformer and any protons away from the centre, with a like group named as the one that leaves. So no saddle need be crossed between them.", "centre": "Zr2", "centre's_charge": 1.76, "centre's_neighbours": [{"atoms": "Zr2–O7", "group": "OH(Si), which leaves", "length_ang": 2.325, "bond_order": 0.31, "charge": -0.86, "hydrogen_bonds_accepted": 0}, {"atoms": "Zr2–O1", "group": "OH₂", "length_ang": 2.194, "bond_order": 0.44, "charge": -0.69, "hydrogen_bonds_accepted": 0, "angle_from_the_leaving_atom": 92}, {"atoms": "Zr2–O3", "group": "O(Si)", "length_ang": 1.969, "bond_order": 0.91, "charge": -0.89, "hydrogen_bonds_accepted": 0, "angle_from_the_leaving_atom": 169}, {"atoms": "Zr2–O5", "group": "O(Si)", "length_ang": 1.996, "bond_order": 0.82, "charge": -0.93, "hydrogen_bonds_accepted": 0, "angle_from_the_leaving_atom": 82}, {"atoms": "Zr2–O13", "group": "O(P)", "length_ang": 2.091, "bond_order": 0.62, "charge": -0.96, "hydrogen_bonds_accepted": 0, "angle_from_the_leaving_atom": 79}, {"atoms": "Zr2–O14", "group": "OH₂", "length_ang": 2.227, "bond_order": 0.4, "charge": -0.7, "hydrogen_bonds_accepted": 0, "angle_from_the_leaving_atom": 79}]}, {"point": "saddle 3", "what": "Between the two ends of its descents, Zr2–O7 breaks.", "unstable_mode_per_cm": "404i", "that_mode_mostly_changes": ["Zr2–O7"], "free_energy_at_25_C_kJ_per_mol": {"ωB97M-V": -19.9, "PBE0-D3(BJ)": -3.4, "r²SCAN-D4": -14.0, "LC-ωPBE-D3(BJ)": -18.8, "ωB97M-V in C-PCM": -25.5}, "energy_without_thermal_terms_by_ωB97M-V_kJ_per_mol": -109.0, "centre": "Zr2", "centre's_charge": 1.76, "centre's_neighbours": [{"atoms": "Zr2–O7", "group": "OH(Si), which leaves", "length_ang": 2.801, "bond_order": 0.14, "charge": -0.89, "hydrogen_bonds_accepted": 0}, {"atoms": "Zr2–O1", "group": "OH₂", "length_ang": 2.321, "bond_order": 0.32, "charge": -0.69, "hydrogen_bonds_accepted": 0, "angle_from_the_leaving_atom": 137}, {"atoms": "Zr2–O3", "group": "O(Si)", "length_ang": 1.976, "bond_order": 0.86, "charge": -0.9, "hydrogen_bonds_accepted": 0, "angle_from_the_leaving_atom": 74}, {"atoms": "Zr2–O5", "group": "O(Si)", "length_ang": 1.985, "bond_order": 0.84, "charge": -0.92, "hydrogen_bonds_accepted": 0, "angle_from_the_leaving_atom": 72}, {"atoms": "Zr2–O13", "group": "O(P)", "length_ang": 2.029, "bond_order": 0.72, "charge": -0.92, "hydrogen_bonds_accepted": 0, "angle_from_the_leaving_atom": 71}, {"atoms": "Zr2–O15", "group": "OH₂", "length_ang": 2.341, "bond_order": 0.3, "charge": -0.69, "hydrogen_bonds_accepted": 0, "angle_from_the_leaving_atom": 127}, {"atoms": "Zr2–O16", "group": "OH₂", "length_ang": 2.294, "bond_order": 0.34, "charge": -0.72, "hydrogen_bonds_accepted": 0, "angle_from_the_leaving_atom": 139}]}, {"point": "the products' complex", "molecules": "Si₂ZrH₁₃PO₉ + SiH₄O + H₂O", "free_energy_at_25_C_kJ_per_mol": {"ωB97M-V": -43.5, "PBE0-D3(BJ)": -34.5, "r²SCAN-D4": -43.1, "LC-ωPBE-D3(BJ)": -43.4, "ωB97M-V in C-PCM": -51.4}, "energy_without_thermal_terms_by_ωB97M-V_kJ_per_mol": -129.6, "centre": "Zr2", "centre's_charge": 1.76, "centre's_neighbours": [{"atoms": "Zr2–O7", "group": "OH(Si), which leaves", "length_ang": 4.088, "bond_order": 0, "charge": -0.91, "hydrogen_bonds_accepted": 1}, {"atoms": "Zr2–O1", "group": "OH₂", "length_ang": 2.259, "bond_order": 0.36, "charge": -0.7, "hydrogen_bonds_accepted": 0}, {"atoms": "Zr2–O3", "group": "O(Si)", "length_ang": 1.98, "bond_order": 0.87, "charge": -0.91, "hydrogen_bonds_accepted": 0}, {"atoms": "Zr2–O5", "group": "O(Si)", "length_ang": 1.979, "bond_order": 0.88, "charge": -0.91, "hydrogen_bonds_accepted": 0}, {"atoms": "Zr2–O13", "group": "O(P)", "length_ang": 2.039, "bond_order": 0.72, "charge": -0.93, "hydrogen_bonds_accepted": 0}, {"atoms": "Zr2–O15", "group": "OH₂", "length_ang": 2.238, "bond_order": 0.37, "charge": -0.72, "hydrogen_bonds_accepted": 0}, {"atoms": "Zr2–O16", "group": "OH₂", "length_ang": 2.325, "bond_order": 0.3, "charge": -0.73, "hydrogen_bonds_accepted": 0}], "imaginary_modes_counted_as_real_per_cm": ["4i"]}], "barrier": {"at_25_C_kJ_per_mol": {"ωB97M-V": 52.1, "PBE0-D3(BJ)": 59.3, "r²SCAN-D4": 55.0, "LC-ωPBE-D3(BJ)": 53.7, "ωB97M-V in C-PCM": 66.3}, "range_over_the_methods_kJ_per_mol": 14.2, "that_range_as_percent_of_ωB97M-V's_barrier": 27, "by_ωB97M-V_it_runs": "from intermediate 1 to saddle 3", "its_parts_by_ωB97M-V_kJ_per_mol": {"energy_in_a_vacuum": 189.6, "the_continuum": -136.8, "zero_point_energy": -1.3, "thermal_enthalpy": -0.3, "minus_T_times_entropy": 0.9}, "the_same_rise_by_the_structures'_B3LYP-D4_kJ_per_mol": 58.6}, "rates": [{"celsius": 25, "barrier_by_ωB97M-V_kJ_per_mol": 52.1, "log10_of_the_rate_per_second_with_1_mol_per_L_of_etchant": {"ωB97M-V": 3.7, "PBE0-D3(BJ)": 2.4, "r²SCAN-D4": 3.2, "LC-ωPBE-D3(BJ)": 3.4, "ωB97M-V in C-PCM": 1.2}}, {"celsius": 80, "barrier_by_ωB97M-V_kJ_per_mol": 52.0, "log10_of_the_rate_per_second_with_1_mol_per_L_of_etchant": {"ωB97M-V": 5.2, "PBE0-D3(BJ)": 4.1, "r²SCAN-D4": 4.7, "LC-ωPBE-D3(BJ)": 4.9, "ωB97M-V in C-PCM": 3.1}}, {"celsius": 160, "barrier_by_ωB97M-V_kJ_per_mol": 52.0, "log10_of_the_rate_per_second_with_1_mol_per_L_of_etchant": {"ωB97M-V": 6.7, "PBE0-D3(BJ)": 5.8, "r²SCAN-D4": 6.3, "LC-ωPBE-D3(BJ)": 6.5, "ωB97M-V in C-PCM": 5.0}}], "another_path": {"mechanism": "binding first: the metal takes a new group, beside its waters or in place of one, and the bond breaks afterwards", "points": ["the reactants' complex", {"point": "held point 1", "what": "No lower saddle was found for this part, in which Zr2–O13 forms. In its place this is the structure relaxed with Zr2–O13 held apart, from which DFT falls to the bonded side when it's let go.", "force_left_on_that_bond_eV_per_ang": 0.04, "free_energy_at_25_C_kJ_per_mol": {"ωB97M-V": -4.1, "PBE0-D3(BJ)": -5.9, "r²SCAN-D4": -11.2, "LC-ωPBE-D3(BJ)": -9.0, "ωB97M-V in C-PCM": 7.1}, "energy_without_thermal_terms_by_ωB97M-V_kJ_per_mol": -86.2, "centre": "Zr2", "centre's_charge": 1.83, "centre's_neighbours": [{"atoms": "Zr2–O7", "group": "O(Si), which leaves", "length_ang": 1.97, "bond_order": 0.88, "charge": -0.91, "hydrogen_bonds_accepted": 0}, {"atoms": "Zr2–O1", "group": "OH₂", "length_ang": 2.217, "bond_order": 0.4, "charge": -0.71, "hydrogen_bonds_accepted": 0, "angle_from_the_leaving_atom": 148}, {"atoms": "Zr2–O3", "group": "O(Si)", "length_ang": 2.011, "bond_order": 0.77, "charge": -0.93, "hydrogen_bonds_accepted": 1, "angle_from_the_leaving_atom": 97}, {"atoms": "Zr2–O5", "group": "O(Si)", "length_ang": 1.943, "bond_order": 0.97, "charge": -0.88, "hydrogen_bonds_accepted": 0, "angle_from_the_leaving_atom": 106}, {"atoms": "Zr2–O13", "group": "OH(P)", "length_ang": 3.789, "bond_order": 0, "charge": -0.89, "hydrogen_bonds_accepted": 0, "angle_from_the_leaving_atom": 66}, {"atoms": "Zr2–O15", "group": "OH₂", "length_ang": 2.216, "bond_order": 0.41, "charge": -0.72, "hydrogen_bonds_accepted": 0, "angle_from_the_leaving_atom": 88}], "other_imaginary_modes_counted_as_real_per_cm": ["14i"]}, {"point": "intermediate 3", "what": "an intermediate with the bond whole, and a new group other than water on the metal", "molecules": "Si₃ZrH₁₅PO₉ + 2 H₂O", "free_energy_at_25_C_kJ_per_mol": {"ωB97M-V": -38.3, "PBE0-D3(BJ)": -31.0, "r²SCAN-D4": -39.5, "LC-ωPBE-D3(BJ)": -39.6, "ωB97M-V in C-PCM": -43.1}, "energy_without_thermal_terms_by_ωB97M-V_kJ_per_mol": -124.9, "centre": "Zr2", "centre's_charge": 1.74, "centre's_neighbours": [{"atoms": "Zr2–O7", "group": "O(Si), which leaves", "length_ang": 1.997, "bond_order": 0.82, "charge": -0.93, "hydrogen_bonds_accepted": 0}, {"atoms": "Zr2–O1", "group": "OH₂", "length_ang": 2.254, "bond_order": 0.36, "charge": -0.72, "hydrogen_bonds_accepted": 0, "angle_from_the_leaving_atom": 160}, {"atoms": "Zr2–O3", "group": "O(Si)", "length_ang": 1.979, "bond_order": 0.87, "charge": -0.91, "hydrogen_bonds_accepted": 0, "angle_from_the_leaving_atom": 102}, {"atoms": "Zr2–O5", "group": "O(Si)", "length_ang": 1.976, "bond_order": 0.89, "charge": -0.9, "hydrogen_bonds_accepted": 0, "angle_from_the_leaving_atom": 101}, {"atoms": "Zr2–O13", "group": "OH(P)", "length_ang": 2.364, "bond_order": 0.26, "charge": -0.83, "hydrogen_bonds_accepted": 0, "angle_from_the_leaving_atom": 82}, {"atoms": "Zr2–O15", "group": "OH₂", "length_ang": 2.281, "bond_order": 0.33, "charge": -0.73, "hydrogen_bonds_accepted": 0, "angle_from_the_leaving_atom": 90}], "imaginary_modes_counted_as_real_per_cm": ["18i"]}, {"point": "saddle 4", "what": "Between the two ends of its descents, H28 moves from O11 to O14 and H31 moves from O14 to O3.", "unstable_mode_per_cm": "605i", "that_mode_mostly_changes": ["O14–H28", "O11–H28"], "free_energy_at_25_C_kJ_per_mol": {"ωB97M-V": -9.5, "PBE0-D3(BJ)": -6.1, "r²SCAN-D4": -19.1, "LC-ωPBE-D3(BJ)": -14.1, "ωB97M-V in C-PCM": -18.8}, "energy_without_thermal_terms_by_ωB97M-V_kJ_per_mol": -87.6, "centre": "Zr2", "centre's_charge": 1.72, "centre's_neighbours": [{"atoms": "Zr2–O7", "group": "O(Si), which leaves", "length_ang": 2.116, "bond_order": 0.56, "charge": -0.96, "hydrogen_bonds_accepted": 1}, {"atoms": "Zr2–O1", "group": "OH", "length_ang": 1.96, "bond_order": 0.98, "charge": -0.79, "hydrogen_bonds_accepted": 0, "angle_from_the_leaving_atom": 94}, {"atoms": "Zr2–O3", "group": "O(Si)", "length_ang": 2.087, "bond_order": 0.63, "charge": -0.96, "hydrogen_bonds_accepted": 1, "angle_from_the_leaving_atom": 159}, {"atoms": "Zr2–O5", "group": "O(Si)", "length_ang": 2.001, "bond_order": 0.82, "charge": -0.93, "hydrogen_bonds_accepted": 0, "angle_from_the_leaving_atom": 96}, {"atoms": "Zr2–O11", "group": "OH(P)", "length_ang": 2.448, "bond_order": 0.23, "charge": -0.9, "hydrogen_bonds_accepted": 0, "angle_from_the_leaving_atom": 81}, {"atoms": "Zr2–O16", "group": "OH₂", "length_ang": 2.284, "bond_order": 0.34, "charge": -0.72, "hydrogen_bonds_accepted": 0, "angle_from_the_leaving_atom": 81}], "other_changing_bonds": [{"atoms": "O11–H28", "length_ang": 1.19, "bond_order": 0.43}, {"atoms": "O14–H28", "length_ang": 1.223, "bond_order": 0.4}]}, {"point": "intermediate 4", "what": "an intermediate with the bond whole, and a new group other than water on the metal", "molecules": "Si₃ZrH₁₅PO₉ + 2 H₂O", "free_energy_at_25_C_kJ_per_mol": {"ωB97M-V": -45.5, "PBE0-D3(BJ)": -36.5, "r²SCAN-D4": -46.8, "LC-ωPBE-D3(BJ)": -46.2, "ωB97M-V in C-PCM": -71.6}, "energy_without_thermal_terms_by_ωB97M-V_kJ_per_mol": -131.2, "note": "It's the same molecule as intermediate 2, but for its conformer and any protons away from the centre, with a like group named as the one that leaves. So no saddle need be crossed between them.", "centre": "Zr2", "centre's_charge": 1.73, "centre's_neighbours": [{"atoms": "Zr2–O7", "group": "O(Si), which leaves", "length_ang": 1.984, "bond_order": 0.86, "charge": -0.91, "hydrogen_bonds_accepted": 0}, {"atoms": "Zr2–O1", "group": "OH₂", "length_ang": 2.324, "bond_order": 0.31, "charge": -0.72, "hydrogen_bonds_accepted": 0, "angle_from_the_leaving_atom": 86}, {"atoms": "Zr2–O3", "group": "O(Si)", "length_ang": 2.001, "bond_order": 0.8, "charge": -0.93, "hydrogen_bonds_accepted": 0, "angle_from_the_leaving_atom": 100}, {"atoms": "Zr2–O5", "group": "OH(Si)", "length_ang": 2.334, "bond_order": 0.29, "charge": -0.85, "hydrogen_bonds_accepted": 0, "angle_from_the_leaving_atom": 164}, {"atoms": "Zr2–O13", "group": "O(P)", "length_ang": 2.156, "bond_order": 0.5, "charge": -0.96, "hydrogen_bonds_accepted": 0, "angle_from_the_leaving_atom": 97}, {"atoms": "Zr2–O14", "group": "OH", "length_ang": 2.031, "bond_order": 0.78, "charge": -0.82, "hydrogen_bonds_accepted": 1, "angle_from_the_leaving_atom": 102}]}, "intermediate 2", "saddle 3", "the products' complex"], "barrier_at_25_C_kJ_per_mol": {"ωB97M-V": 52.1, "PBE0-D3(BJ)": 59.3, "r²SCAN-D4": 55.0, "LC-ωPBE-D3(BJ)": 53.7, "ωB97M-V in C-PCM": 67.4}}, "ways_into_side_wells": [{"from": "intermediate 2", "to": "an intermediate with the bond whole, and a new group other than water on the metal", "point": "saddle 5", "what": "Between the two ends of its descents, Zr2–O13 forms.", "unstable_mode_per_cm": "111i", "that_mode_mostly_changes": ["Zr2–O13"], "free_energy_at_25_C_kJ_per_mol": {"ωB97M-V": -11.1, "PBE0-D3(BJ)": -2.2, "r²SCAN-D4": -11.5, "LC-ωPBE-D3(BJ)": -14.6, "ωB97M-V in C-PCM": -17.6}, "energy_without_thermal_terms_by_ωB97M-V_kJ_per_mol": -105.0, "centre": "Zr2", "centre's_charge": 1.75, "centre's_neighbours": [{"atoms": "Zr2–O7", "group": "OH(Si), which leaves", "length_ang": 2.22, "bond_order": 0.39, "charge": -0.84, "hydrogen_bonds_accepted": 0}, {"atoms": "Zr2–O1", "group": "OH₂", "length_ang": 2.273, "bond_order": 0.36, "charge": -0.67, "hydrogen_bonds_accepted": 0, "angle_from_the_leaving_atom": 162}, {"atoms": "Zr2–O3", "group": "O(Si)", "length_ang": 1.991, "bond_order": 0.83, "charge": -0.91, "hydrogen_bonds_accepted": 0, "angle_from_the_leaving_atom": 84}, {"atoms": "Zr2–O5", "group": "O(Si)", "length_ang": 1.976, "bond_order": 0.86, "charge": -0.91, "hydrogen_bonds_accepted": 0, "angle_from_the_leaving_atom": 86}, {"atoms": "Zr2–O12", "group": "O(P)", "length_ang": 2.1, "bond_order": 0.59, "charge": -0.97, "hydrogen_bonds_accepted": 0, "angle_from_the_leaving_atom": 124}, {"atoms": "Zr2–O13", "group": "O(P)", "length_ang": 3.072, "bond_order": 0.07, "charge": -1.06, "hydrogen_bonds_accepted": 1, "angle_from_the_leaving_atom": 74}, {"atoms": "Zr2–O14", "group": "OH₂", "length_ang": 2.24, "bond_order": 0.38, "charge": -0.71, "hydrogen_bonds_accepted": 0, "angle_from_the_leaving_atom": 80}]}, {"from": "an intermediate with the bond whole, and a new group other than water on the metal", "to": "an intermediate with the bond whole, and a new group other than water on the metal", "point": "saddle 6", "what": "Between the two ends of its descents, H29 moves from O7 to O15.", "unstable_mode_per_cm": "332i", "that_mode_mostly_changes": ["O7–H29", "O15–H29"], "free_energy_at_25_C_kJ_per_mol": {"ωB97M-V": -26.4, "PBE0-D3(BJ)": -15.6, "r²SCAN-D4": -30.3, "LC-ωPBE-D3(BJ)": -26.8, "ωB97M-V in C-PCM": -39.4}, "energy_without_thermal_terms_by_ωB97M-V_kJ_per_mol": -119.6, "centre": "Zr2", "centre's_charge": 1.71, "centre's_neighbours": [{"atoms": "Zr2–O7", "group": "O(Si), which leaves", "length_ang": 2.162, "bond_order": 0.5, "charge": -0.92, "hydrogen_bonds_accepted": 1}, {"atoms": "Zr2–O1", "group": "OH₂", "length_ang": 2.313, "bond_order": 0.31, "charge": -0.72, "hydrogen_bonds_accepted": 0, "angle_from_the_leaving_atom": 82}, {"atoms": "Zr2–O3", "group": "O(Si)", "length_ang": 1.987, "bond_order": 0.84, "charge": -0.92, "hydrogen_bonds_accepted": 0, "angle_from_the_leaving_atom": 96}, {"atoms": "Zr2–O5", "group": "O(Si)", "length_ang": 2.019, "bond_order": 0.76, "charge": -0.93, "hydrogen_bonds_accepted": 0, "angle_from_the_leaving_atom": 81}, {"atoms": "Zr2–O12", "group": "O(P)", "length_ang": 2.361, "bond_order": 0.32, "charge": -0.99, "hydrogen_bonds_accepted": 1, "angle_from_the_leaving_atom": 75}, {"atoms": "Zr2–O13", "group": "O(P)", "length_ang": 2.205, "bond_order": 0.48, "charge": -0.99, "hydrogen_bonds_accepted": 0, "angle_from_the_leaving_atom": 132}, {"atoms": "Zr2–O14", "group": "OH₂", "length_ang": 2.318, "bond_order": 0.32, "charge": -0.68, "hydrogen_bonds_accepted": 0, "angle_from_the_leaving_atom": 157}], "other_changing_bonds": [{"atoms": "O7–H29", "length_ang": 1.302, "bond_order": 0.33}, {"atoms": "O15–H29", "length_ang": 1.134, "bond_order": 0.5}], "other_imaginary_modes_counted_as_real_per_cm": ["14i"]}, {"from": "intermediate 2", "to": "an intermediate with the bond whole, and a new group other than water on the metal", "point": "saddle 7", "what": "Between the two ends of its descents, H28 moves from O14 to O11 and H31 moves from O1 to O14.", "unstable_mode_per_cm": "720i", "that_mode_mostly_changes": ["O14–H28", "O11–H28"], "free_energy_at_25_C_kJ_per_mol": {"ωB97M-V": -2.6, "PBE0-D3(BJ)": -0.6, "r²SCAN-D4": -12.2, "LC-ωPBE-D3(BJ)": -6.6, "ωB97M-V in C-PCM": -9.2}, "energy_without_thermal_terms_by_ωB97M-V_kJ_per_mol": -89.5, "centre": "Zr2", "centre's_charge": 1.75, "centre's_neighbours": [{"atoms": "Zr2–O7", "group": "OH(Si), which leaves", "length_ang": 2.277, "bond_order": 0.33, "charge": -0.87, "hydrogen_bonds_accepted": 0}, {"atoms": "Zr2–O1", "group": "OH", "length_ang": 2.025, "bond_order": 0.8, "charge": -0.82, "hydrogen_bonds_accepted": 1, "angle_from_the_leaving_atom": 165}, {"atoms": "Zr2–O3", "group": "O(Si)", "length_ang": 1.975, "bond_order": 0.89, "charge": -0.9, "hydrogen_bonds_accepted": 0, "angle_from_the_leaving_atom": 86}, {"atoms": "Zr2–O5", "group": "O(Si)", "length_ang": 1.991, "bond_order": 0.84, "charge": -0.92, "hydrogen_bonds_accepted": 0, "angle_from_the_leaving_atom": 89}, {"atoms": "Zr2–O11", "group": "OH(P)", "length_ang": 2.304, "bond_order": 0.33, "charge": -0.89, "hydrogen_bonds_accepted": 0, "angle_from_the_leaving_atom": 81}, {"atoms": "Zr2–O16", "group": "OH₂", "length_ang": 2.295, "bond_order": 0.33, "charge": -0.72, "hydrogen_bonds_accepted": 0, "angle_from_the_leaving_atom": 81}], "other_changing_bonds": [{"atoms": "O11–H28", "length_ang": 1.202, "bond_order": 0.42}, {"atoms": "O14–H28", "length_ang": 1.224, "bond_order": 0.4}]}, {"from": "an intermediate with the bond whole, and a new group other than water on the metal", "to": "intermediate 3", "point": "saddle 8", "what": "Between the two ends of its descents, H28 moves from O3 to O13.", "unstable_mode_per_cm": "723i", "that_mode_mostly_changes": ["O3–H28", "O13–H28"], "free_energy_at_25_C_kJ_per_mol": {"ωB97M-V": -9.1, "PBE0-D3(BJ)": -6.1, "r²SCAN-D4": -17.0, "LC-ωPBE-D3(BJ)": -13.5, "ωB97M-V in C-PCM": -22.9}, "energy_without_thermal_terms_by_ωB97M-V_kJ_per_mol": -86.7, "centre": "Zr2", "centre's_charge": 1.75, "centre's_neighbours": [{"atoms": "Zr2–O7", "group": "O(Si), which leaves", "length_ang": 1.968, "bond_order": 0.9, "charge": -0.89, "hydrogen_bonds_accepted": 0}, {"atoms": "Zr2–O1", "group": "OH₂", "length_ang": 2.272, "bond_order": 0.35, "charge": -0.71, "hydrogen_bonds_accepted": 0, "angle_from_the_leaving_atom": 96}, {"atoms": "Zr2–O3", "group": "OH(Si)", "length_ang": 2.23, "bond_order": 0.39, "charge": -0.92, "hydrogen_bonds_accepted": 0, "angle_from_the_leaving_atom": 89}, {"atoms": "Zr2–O5", "group": "O(Si)", "length_ang": 1.984, "bond_order": 0.86, "charge": -0.91, "hydrogen_bonds_accepted": 0, "angle_from_the_leaving_atom": 103}, {"atoms": "Zr2–O11", "group": "OH(P)", "length_ang": 2.368, "bond_order": 0.27, "charge": -0.85, "hydrogen_bonds_accepted": 0, "angle_from_the_leaving_atom": 167}, {"atoms": "Zr2–O14", "group": "OH", "length_ang": 2.046, "bond_order": 0.74, "charge": -0.83, "hydrogen_bonds_accepted": 1, "angle_from_the_leaving_atom": 101}], "other_changing_bonds": [{"atoms": "O3–H28", "length_ang": 1.201, "bond_order": 0.41}, {"atoms": "O13–H28", "length_ang": 1.218, "bond_order": 0.41}]}], "net_reaction": {"about": "That bond's reaction with the neutral reagent, between separate molecules in the continuum with no explicit water, each at 1 mol/L but for water, which is pure. Against eight measured equilibria, ωB97M-V's net reactions are 28 kJ/mol (109%) too favourable for the four in which HF replaces a borate's OH, and 6 (47%) off on average for the rest.", "smiles": "O=P(O)(O)O + [OH][Zr]([O][SiH3])([O][SiH3])[O][SiH3] >> O=P(O)(O)[O][Zr]([OH])([O][SiH3])[O][SiH3] + O[SiH3]", "free_energy_at_25_C_kJ_per_mol": {"ωB97M-V": -2.3, "PBE0-D3(BJ)": -3.5, "r²SCAN-D4": -0.1, "LC-ωPBE-D3(BJ)": -5.7, "CCSD(T)": -2.0, "ωB97M-V in C-PCM": 11.6}, "energy_without_thermal_terms_by_ωB97M-V_kJ_per_mol": -17.5}, "other_saddles_or_held_points": {"about": "These are the structures' own B3LYP-D4 energies, with no thermal terms, above the reactants' complex. None is on the paths above.", "list": [{"between": ["intermediate 2", "an intermediate with the bond whole, and a new group other than water on the metal"], "is_a_saddle": true, "energy_kJ_per_mol": 32.4, "changing_bonds_ang": ["Zr–O 3.08"]}, {"between": ["intermediate 1", "an intermediate with the bond whole, and a new group other than water on the metal"], "is_a_saddle": true, "energy_kJ_per_mol": 40.0, "changing_bonds_ang": ["Zr–O 2.19", "O–H 1.24", "O–H 1.06", "O–H 1.17", "O–H 1.45"]}, {"between": ["intermediate 4", "an intermediate with the bond whole, and a new group other than water on the metal"], "is_a_saddle": true, "energy_kJ_per_mol": 43.7, "changing_bonds_ang": ["O–H 1.15", "O–H 1.28", "O–H 1.62"]}, {"between": ["the products' complex", "an intermediate with the bond whole, and a new group other than water on the metal"], "is_a_saddle": true, "energy_kJ_per_mol": 54.8, "changing_bonds_ang": ["Zr–O 3.01"]}, {"between": ["the products' complex", "an intermediate with the bond whole, and a new group other than water on the metal"], "is_a_saddle": false, "energy_kJ_per_mol": 69.6, "changing_bonds_ang": ["Zr–O 3.79"]}]}, "starts_in_the_search": 8932, "series": ["M(OSiH₃)₂(OH)–OSiH₃, in which what changes is the element M", "Zr(OSiH₃)₂(OH)–OSiH₃ with each etchant"], "structures_ang": {"the separate cluster": ["O -0.177 1.186 2.701", "Zr -0.096 0.355 0.902", "O -0.462 1.687 -0.505", "Si -0.640 2.580 -1.862", "O -1.450 -1.080 0.839", "Si -2.496 -2.246 0.376", "O 1.692 -0.404 0.566", "Si 3.131 -1.044 0.136", "H 0.309 1.961 3.020", "H -0.768 4.020 -1.515", "H 0.538 2.410 -2.753", "H -1.858 2.160 -2.602", "H -1.784 -3.538 0.197", "H -3.550 -2.425 1.408", "H -3.148 -1.882 -0.909", "H 2.962 -2.459 -0.288", "H 4.076 -1.004 1.283", "H 3.722 -0.279 -0.993"], "the reactants' complex": ["O -0.413 -0.594 1.315", "Zr 0.414 -0.868 -0.782", "O -0.472 -2.645 -0.880", "Si -1.592 -3.817 -0.712", "O 0.955 -0.653 -2.685", "Si 0.896 -0.141 -4.232", "O 2.148 -1.342 0.064", "Si 3.467 -1.202 1.014", "O -3.159 3.472 1.505", "P -1.914 2.478 1.373", "O -1.360 2.446 2.871", "O -0.865 3.026 0.445", "O -2.490 1.131 0.999", "O 0.973 1.053 2.963", "O 0.874 1.333 -0.487", "O -1.626 0.083 -1.279", "H 0.175 -0.101 1.940", "H -1.489 -4.456 0.627", "H -1.401 -4.867 -1.748", "H -2.962 -3.256 -0.859", "H -0.412 -0.484 -4.852", "H 1.975 -0.783 -5.028", "H 1.074 1.334 -4.304", "H 3.251 -1.890 2.314", "H 3.773 0.228 1.285", "H 4.645 -1.817 0.347", "H -2.916 4.398 1.677", "H -0.484 1.982 2.957", "H 1.305 0.757 3.826", "H -1.270 -0.096 1.337", "H 1.723 1.496 2.534", "H 0.199 1.998 -0.132", "H 1.338 1.767 -1.220", "H -2.075 0.528 -0.503", "H -2.285 -0.498 -1.691"], "saddle 1": ["O 1.735 -1.247 -2.174", "Zr 0.330 -0.055 -0.772", "O -0.301 1.472 0.451", "Si -0.678 3.049 0.194", "O 1.064 1.332 -1.979", "Si 1.542 2.413 -3.100", "O -1.413 -0.355 -1.654", "Si -3.039 -0.520 -1.595", "O -0.408 0.521 2.905", "P -1.014 -0.947 2.743", "O -2.434 -0.896 3.500", "O -0.114 -1.934 3.428", "O -1.341 -1.162 1.286", "O 1.997 -2.548 1.877", "O 2.024 -0.198 0.719", "O 0.249 -2.331 -0.307", "H 1.649 -2.204 -2.313", "H -1.291 3.606 1.427", "H -1.644 3.189 -0.926", "H 0.533 3.847 -0.132", "H 2.065 1.714 -4.305", "H 2.620 3.281 -2.558", "H 0.404 3.275 -3.513", "H -3.614 -0.231 -2.935", "H -3.630 0.427 -0.616", "H -3.419 -1.905 -1.214", "H -0.363 0.981 2.013", "H -2.366 -0.891 4.469", "H 2.741 -2.947 2.351", "H 2.096 -0.866 -2.989", "H 1.268 -2.403 2.541", "H 2.078 0.513 1.376", "H 2.142 -1.064 1.216", "H -0.475 -2.241 0.374", "H 1.007 -2.675 0.209"], "intermediate 1": ["O -0.049 -0.509 -2.357", "Zr 0.459 0.467 -0.382", "O 0.475 2.312 -1.134", "Si 0.113 3.829 -1.610", "O 2.354 -0.070 -0.672", "Si 3.546 -1.169 -0.474", "O 0.611 1.144 1.559", "Si 0.817 2.601 2.289", "O 0.002 -1.000 2.952", "P -0.327 -2.077 1.837", "O -0.017 -1.428 0.491", "O 0.700 -3.276 2.081", "O -1.696 -2.647 1.986", "O -2.129 -2.108 -2.438", "O -3.209 -1.570 0.027", "O -1.800 0.655 -0.327", "H -0.833 -1.143 -2.409", "H 0.935 4.819 -0.867", "H 0.380 3.992 -3.064", "H -1.323 4.131 -1.362", "H 4.856 -0.485 -0.322", "H 3.622 -2.077 -1.649", "H 3.303 -1.996 0.741", "H 2.139 3.185 1.943", "H 0.745 2.425 3.763", "H -0.241 3.557 1.872", "H 0.271 -0.120 2.540", "H -1.877 -3.041 -2.505", "H 1.636 -3.030 1.978", "H 0.681 -0.918 -2.848", "H -2.572 -2.019 -1.560", "H -4.156 -1.549 0.231", "H -2.757 -2.021 0.789", "H -2.394 -0.137 -0.187", "H -2.265 1.273 -0.910"], "saddle 2": ["O -1.999 -0.680 -1.051", "Zr -0.485 -0.402 0.524", "O -1.699 -0.050 2.058", "Si -2.555 0.432 3.373", "O -0.329 -2.388 0.636", "Si -0.282 -4.024 0.537", "O 1.228 -0.471 -0.927", "Si 2.276 -1.628 -1.488", "O -0.625 2.985 -2.342", "P 0.225 2.562 -1.185", "O 1.555 1.844 -1.552", "O 0.733 3.841 -0.363", "O -0.514 1.618 -0.200", "O 1.225 0.102 1.886", "O 3.156 1.508 0.788", "O -2.481 1.095 -2.870", "H -2.257 -1.560 -1.367", "H -1.638 0.720 4.507", "H -3.504 -0.633 3.786", "H -3.327 1.664 3.062", "H 1.124 -4.504 0.546", "H -0.934 -4.486 -0.716", "H -0.996 -4.628 1.693", "H 3.102 -2.171 -0.381", "H 1.525 -2.746 -2.111", "H 3.164 -1.006 -2.501", "H -2.321 0.753 -3.764", "H 1.444 0.689 -1.299", "H 0.059 4.533 -0.257", "H 1.986 0.653 1.515", "H 1.028 0.436 2.775", "H 3.370 2.325 1.264", "H 2.744 1.799 -0.053", "H -1.807 1.816 -2.738", "H -2.190 0.000 -1.787"], "intermediate 2": ["O -1.992 -0.648 -1.053", "Zr -0.496 -0.321 0.519", "O -1.710 -0.072 2.049", "Si -2.625 0.224 3.377", "O -0.216 -2.297 0.570", "Si -0.236 -3.932 0.519", "O 1.250 -0.426 -1.013", "Si 2.298 -1.646 -1.489", "O -0.711 3.014 -2.347", "P 0.185 2.637 -1.203", "O 1.551 2.057 -1.570", "O 0.411 3.995 -0.364", "O -0.505 1.634 -0.223", "O 1.236 0.191 1.823", "O 3.073 1.641 0.672", "O -2.535 1.119 -2.850", "H -2.241 -1.533 -1.359", "H -1.757 0.344 4.578", "H -3.589 -0.886 3.591", "H -3.383 1.490 3.206", "H 1.151 -4.467 0.503", "H -0.939 -4.405 -0.703", "H -0.939 -4.479 1.710", "H 1.510 -2.741 -2.095", "H 3.234 -1.065 -2.478", "H 3.038 -2.151 -0.311", "H -2.379 0.785 -3.747", "H 1.453 0.530 -1.327", "H 1.011 3.889 0.395", "H 1.973 0.771 1.434", "H 1.063 0.498 2.727", "H 3.278 2.472 1.127", "H 2.612 1.901 -0.165", "H -1.864 1.847 -2.716", "H -2.213 0.030 -1.786"], "saddle 3": ["O 1.826 -0.868 -2.264", "Zr 0.580 0.142 -0.586", "O -0.282 -1.612 -0.302", "Si -1.211 -2.938 -0.538", "O 2.385 0.155 0.240", "Si 3.556 0.396 1.352", "O 0.283 -0.153 2.184", "Si 0.255 -1.660 2.859", "O -3.213 1.774 0.313", "P -1.898 2.041 0.992", "O -1.764 3.654 1.024", "O -1.716 1.500 2.393", "O -0.695 1.561 0.106", "O -3.257 0.255 -1.865", "O 1.391 2.022 -1.722", "O -0.723 0.142 -2.473", "H 2.756 -0.605 -2.360", "H -0.619 -4.108 0.161", "H -2.581 -2.711 -0.011", "H -1.309 -3.252 -1.987", "H 4.886 0.426 0.687", "H 3.566 -0.695 2.360", "H 3.360 1.689 2.060", "H -1.050 -2.335 2.641", "H 1.339 -2.455 2.243", "H 0.488 -1.573 4.325", "H -0.489 0.471 2.362", "H -1.000 3.968 1.534", "H -3.268 0.801 -1.027", "H 1.455 -0.915 -3.160", "H -3.627 -0.606 -1.620", "H 0.747 2.603 -2.159", "H 2.109 1.886 -2.362", "H -1.716 0.164 -2.271", "H -0.561 0.839 -3.128"], "the products' complex": ["O 1.617 -0.543 -2.146", "Zr 0.493 0.510 -0.494", "O 1.127 2.224 -1.257", "Si 1.556 3.508 -2.173", "O 1.829 0.283 0.948", "Si 2.859 -0.150 2.140", "O -1.673 -1.970 1.928", "Si -0.830 -2.048 3.354", "O -3.232 1.147 -0.680", "P -2.664 1.161 0.718", "O -2.993 2.630 1.301", "O -3.179 0.120 1.684", "O -1.094 1.087 0.650", "O 0.280 -2.817 -2.639", "O -0.173 -1.610 -0.225", "O -1.165 0.474 -2.123", "H 1.894 -0.016 -2.913", "H 2.141 3.052 -3.462", "H 0.371 4.356 -2.466", "H 2.565 4.334 -1.460", "H 4.263 0.110 1.724", "H 2.719 -1.596 2.452", "H 2.581 0.630 3.374", "H -1.751 -2.257 4.500", "H 0.099 -3.195 3.239", "H -0.061 -0.800 3.583", "H -2.302 -1.178 1.828", "H -2.779 2.731 2.243", "H -0.391 -2.810 -3.342", "H 1.225 -1.390 -2.491", "H 0.746 -3.663 -2.736", "H -0.229 -2.248 -0.968", "H -0.785 -1.856 0.524", "H -2.041 0.759 -1.710", "H -1.023 1.030 -2.905"], "held point 1": ["O 1.948 -0.349 0.578", "Zr 0.588 0.103 -1.114", "O -0.101 -1.740 -0.703", "Si 0.161 -3.359 -0.802", "O 1.683 -0.107 -2.706", "Si 2.252 -0.396 -4.218", "O -1.126 0.861 -1.719", "Si -2.540 1.684 -1.715", "O 0.686 2.404 2.147", "P -0.512 1.750 2.789", "O -1.197 2.932 3.642", "O -0.271 0.549 3.659", "O -1.604 1.418 1.682", "O -2.087 -1.106 1.181", "O 1.123 2.103 -0.325", "O 0.986 -1.556 2.635", "H 2.548 0.339 0.908", "H -0.186 -3.853 -2.159", "H 1.586 -3.678 -0.528", "H -0.689 -4.058 0.196", "H 2.702 -1.806 -4.324", "H 1.185 -0.149 -5.220", "H 3.399 0.504 -4.496", "H -3.562 0.972 -0.908", "H -3.043 1.809 -3.108", "H -2.349 3.049 -1.159", "H -1.418 -1.393 0.520", "H -1.968 2.645 4.159", "H 0.510 -0.794 3.073", "H -1.900 -1.636 1.971", "H -1.771 0.436 1.516", "H 0.752 2.866 -0.796", "H 0.949 2.255 0.684", "H 1.603 -0.860 1.393", "H 1.663 -1.841 3.266"], "intermediate 3": ["O 2.146 -0.749 0.396", "Zr 0.516 -0.074 -1.007", "O -0.267 -1.880 -0.807", "Si -0.773 -3.333 -0.262", "O 1.618 -0.255 -2.637", "Si 2.641 0.098 -3.862", "O -1.036 0.959 -1.723", "Si -2.317 1.936 -1.447", "O 0.994 2.276 1.928", "P -0.116 1.367 2.363", "O -1.464 2.191 2.638", "O 0.077 0.476 3.546", "O -0.486 0.460 1.066", "O -2.644 -0.904 1.349", "O 1.598 1.881 -0.546", "O 1.460 -1.721 2.731", "H 2.897 -0.156 0.555", "H 0.046 -4.416 -0.869", "H -0.636 -3.425 1.216", "H -2.195 -3.565 -0.624", "H 3.483 -1.083 -4.186", "H 1.876 0.482 -5.078", "H 3.532 1.227 -3.488", "H -3.449 1.167 -0.862", "H -2.773 2.551 -2.720", "H -1.959 3.025 -0.497", "H -2.799 -1.154 2.274", "H -1.674 2.844 1.947", "H 0.922 -0.978 3.109", "H -3.401 -0.344 1.109", "H -1.334 -0.100 1.196", "H 1.364 2.631 -1.114", "H 1.427 2.165 0.409", "H 1.892 -1.146 1.291", "H 0.833 -2.451 2.607"], "saddle 4": ["O 0.822 2.842 -1.042", "Zr 0.458 1.032 -0.383", "O 0.387 0.049 -2.222", "Si -0.046 0.257 -3.792", "O 2.280 0.424 0.178", "Si 3.207 -0.637 1.012", "O -0.165 1.682 1.532", "Si -0.094 3.039 2.458", "O -1.363 -0.328 2.553", "P -1.061 -1.620 1.724", "O -0.117 -1.146 0.576", "O -0.228 -2.598 2.663", "O -2.270 -2.352 1.272", "O 0.537 -2.445 -1.329", "O -2.929 -1.311 -1.212", "O -1.802 1.027 -0.713", "H 0.423 3.719 -1.116", "H -1.526 0.255 -3.946", "H 0.475 1.545 -4.321", "H 0.507 -0.853 -4.611", "H 3.285 -1.941 0.299", "H 2.649 -0.883 2.369", "H 4.585 -0.100 1.160", "H 1.316 3.418 2.741", "H -0.785 2.788 3.749", "H -0.756 4.183 1.778", "H -0.897 0.518 2.194", "H 0.198 -1.904 -0.286", "H 0.599 -2.221 3.012", "H 1.438 -2.799 -1.234", "H 0.610 -1.612 -1.880", "H -2.749 -1.781 -0.363", "H -2.427 -1.800 -1.882", "H -2.236 0.150 -0.948", "H -2.327 1.404 0.010"], "intermediate 4": ["O -1.333 -0.419 1.439", "Zr 0.712 -0.342 0.340", "O 1.369 0.904 1.761", "Si 1.756 1.634 3.169", "O -0.327 1.611 -0.405", "Si -0.331 3.175 0.208", "O 1.097 -2.090 1.195", "Si 1.212 -3.436 2.114", "O -2.429 -1.775 -2.760", "P -1.315 -0.669 -2.497", "O -1.945 0.679 -2.241", "O -0.513 -0.747 -3.834", "O -0.413 -1.098 -1.336", "O 2.297 -0.132 -0.913", "O 1.981 -0.325 -3.550", "O -3.385 0.676 0.142", "H -2.138 -0.035 0.981", "H 2.123 3.055 2.936", "H 2.912 0.951 3.809", "H 0.608 1.596 4.113", "H -0.812 3.159 1.606", "H -1.246 3.970 -0.642", "H 1.043 3.713 0.147", "H 2.285 -3.280 3.132", "H -0.072 -3.697 2.819", "H 1.532 -4.615 1.267", "H -3.171 -1.752 -2.132", "H -3.030 0.689 -0.776", "H -0.978 1.394 -1.145", "H 3.133 0.296 -0.677", "H 0.506 -0.587 -3.740", "H 2.510 -1.076 -3.859", "H 2.143 -0.267 -2.562", "H -1.601 -1.283 1.789", "H -4.182 0.127 0.103"], "saddle 5": ["O 0.568 1.572 2.556", "Zr 0.214 0.245 0.744", "O 0.082 -1.077 2.226", "Si -0.524 -1.854 3.528", "O 2.131 0.187 0.269", "Si 3.334 0.146 -0.838", "O -0.022 -1.543 -0.551", "Si 0.305 -3.145 -0.174", "O 1.059 3.669 -1.567", "P -0.107 2.558 -1.417", "O -1.364 3.237 -1.887", "O -0.176 2.209 0.109", "O 0.317 1.294 -2.141", "O -2.019 0.164 0.585", "O -1.117 -0.800 -2.684", "O -3.392 1.703 -1.018", "H 1.050 1.241 3.332", "H -0.376 -1.020 4.750", "H -1.968 -2.153 3.334", "H 0.200 -3.134 3.738", "H 4.594 -0.299 -0.187", "H 3.556 1.499 -1.415", "H 3.011 -0.800 -1.937", "H 0.283 -3.898 -1.448", "H -0.726 -3.673 0.746", "H 1.640 -3.210 0.455", "H 1.948 3.323 -1.379", "H -2.701 2.311 -1.402", "H -0.491 -1.332 -1.462", "H -2.462 -0.697 0.638", "H -2.560 0.743 -0.048", "H -0.630 0.078 -2.613", "H -0.774 -1.233 -3.481", "H 0.852 2.489 2.408", "H -3.737 1.199 -1.771"], "saddle 6": ["O -2.112 -0.186 -0.239", "Zr 0.162 -0.612 -0.268", "O 2.129 -0.893 -0.264", "Si 3.633 -0.288 -0.452", "O -0.265 -1.997 1.137", "Si -0.922 -3.205 1.997", "O 0.110 0.675 1.470", "Si 0.293 0.255 3.055", "O 1.390 1.446 -3.560", "P 0.187 1.293 -2.511", "O -0.888 2.223 -2.980", "O 0.714 1.537 -1.077", "O -0.207 -0.203 -2.403", "O -0.096 -2.576 -1.470", "O -0.521 2.875 0.689", "O -2.622 2.365 -0.898", "H -2.532 -0.377 0.614", "H 4.645 -1.354 -0.231", "H 3.812 0.249 -1.830", "H 3.887 0.812 0.516", "H -1.035 -4.437 1.164", "H -2.288 -2.851 2.471", "H -0.087 -3.527 3.185", "H 1.488 -0.602 3.245", "H -0.899 -0.448 3.591", "H 0.475 1.508 3.833", "H 2.175 0.910 -3.353", "H -3.497 2.745 -1.067", "H -0.302 1.875 1.176", "H -0.514 -3.369 -1.101", "H -0.406 -2.481 -2.385", "H -1.439 2.817 0.305", "H 0.048 2.671 -0.120", "H -2.408 0.732 -0.489", "H -2.106 2.417 -1.747"], "saddle 7": ["O -0.677 -0.914 -2.432", "Zr 0.186 0.174 -0.959", "O 0.284 1.976 -1.762", "Si 0.000 3.452 -2.411", "O 2.080 -0.429 -1.077", "Si 3.483 -0.942 -0.410", "O 0.692 1.213 1.003", "Si 1.189 2.768 1.366", "O 0.462 -0.599 2.694", "P -0.164 -1.821 2.060", "O -0.156 -1.591 0.482", "O 0.785 -3.096 2.300", "O -1.531 -2.234 2.514", "O -1.613 -2.915 -0.915", "O -3.319 -1.491 0.634", "O -1.942 0.641 -0.238", "H -1.286 -0.570 -3.103", "H 1.065 4.404 -2.002", "H -0.016 3.361 -3.894", "H -1.311 3.978 -1.950", "H 4.365 -1.520 -1.457", "H 3.225 -1.986 0.618", "H 4.197 0.188 0.241", "H 2.435 3.068 0.627", "H 1.421 2.834 2.826", "H 0.130 3.721 0.966", "H 0.623 0.511 1.779", "H -0.846 -2.351 -0.144", "H 1.714 -2.939 2.057", "H -2.476 -2.591 -0.556", "H -1.427 -2.334 -1.704", "H -4.245 -1.440 0.914", "H -2.788 -1.773 1.428", "H -2.511 -0.111 0.092", "H -2.028 1.356 0.413"], "saddle 8": ["O -0.875 1.435 -0.647", "Zr -0.355 -0.621 0.169", "O 0.011 -0.986 -2.000", "Si -0.955 -1.488 -3.252", "O -0.415 0.223 1.963", "Si -0.359 0.911 3.442", "O -2.160 -1.378 -0.037", "Si -3.618 -2.103 -0.208", "O 3.229 -1.865 0.024", "P 3.048 -0.568 -0.873", "O 1.843 0.210 -0.124", "O 4.300 0.216 -0.927", "O 2.416 -0.969 -2.215", "O 0.715 -2.305 0.623", "O -0.132 3.566 0.806", "O 2.332 2.377 1.036", "H -0.636 2.249 -0.124", "H -2.034 -0.498 -3.483", "H -1.569 -2.803 -2.944", "H -0.117 -1.608 -4.470", "H -0.951 2.275 3.405", "H -1.124 0.094 4.421", "H 1.046 1.025 3.913", "H -4.505 -1.740 0.927", "H -4.260 -1.668 -1.475", "H -3.457 -3.580 -0.236", "H 2.320 -2.202 0.318", "H 1.199 -0.993 -2.175", "H -0.655 3.702 1.613", "H 0.405 -3.187 0.364", "H 2.588 2.259 1.964", "H -0.141 4.421 0.345", "H 2.075 1.099 0.385", "H -0.687 1.630 -1.578", "H 1.479 2.874 1.049"]}, "run_times": ["search by a learned potential (OrbMol-v2) plus a model of solvation (35 atoms): 775 s on 32 vCPUs (AMD EPYC).", "convergence of saddles, with the descents to their ends, by B3LYP-D4 in C-PCM water, in PySCF, 21 runs (35 atoms): 656 to 4,569 s each on 16 vCPUs (AMD EPYC, Intel Xeon).", "relaxation of the lowest candidates by B3LYP-D4 in C-PCM water, in PySCF, 6 runs (35 atoms): 1,132 to 3,174 s each on 16 vCPUs (AMD EPYC, Intel Xeon).", "search by a learned potential (OrbMol-v2) plus a model of solvation, 7 runs (17 to 35 atoms): 282 to 4,237 s each on 16 vCPUs (AMD EPYC, Intel Xeon).", "vibrations by B3LYP-D4 in C-PCM water, in PySCF, 34 runs (35 atoms): 784 to 1,739 s each on 32 vCPUs (AMD EPYC, Intel Xeon).", "def2-TZVPD single points in PySCF, in four functionals in SMD water, and in ωB97M-V also in C-PCM and a vacuum, 23 runs (35 atoms): 1,427 to 2,230 s each on 8 vCPUs (AMD EPYC, Intel Xeon).", "relaxation of the lowest candidates by B3LYP-D4 in C-PCM water, in PySCF, 2 runs (18 to 20 atoms): 261 to 515 s each on 8 vCPUs (AMD EPYC).", "vibrations by B3LYP-D4 in C-PCM water, in PySCF, 4 runs (17 to 20 atoms): 212 to 1,017 s each on 16 vCPUs (AMD EPYC).", "relaxation of the lowest candidates by B3LYP-D4 in C-PCM water, in PySCF, 4 runs (6 to 17 atoms): 17 to 276 s each on 4 vCPUs (AMD EPYC, Intel Xeon).", "def2-TZVPD single points in PySCF, in four functionals in SMD water, and in ωB97M-V also in C-PCM and a vacuum, 6 runs (6 to 20 atoms): 39 to 868 s each on 4 vCPUs (AMD EPYC, Intel Xeon).", "search by a learned potential (OrbMol-v2) plus a model of solvation, 2 runs (6 to 8 atoms): 18 to 161 s each on 4 vCPUs (AMD EPYC).", "vibrations by B3LYP-D4 in C-PCM water, in PySCF, 2 runs (6 to 8 atoms): 21 to 79 s each on 4 vCPUs (AMD EPYC)."]}